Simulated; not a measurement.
{"formula": "VGa", "space_group": "P4/mmm", "property": "magnetic ground state among collinear orders", "method": {"name": "r²SCAN", "program": "dft", "known_error": "On metals of V to Ni other than oxides and halides in our tests, it told rightly whether a magnet has a net moment or is an antiferromagnet in 82 of 96, made strong magnets' net moments 14% too large on average, and gave moments to 13 of 22 that have no magnetic order. Its competing phases and elements may have used any of our builds. Put on one zero, their energies agreed within 0.13 meV per atom in nine of ten, but about one magnetic run in fifty ended in another state."}, "notes": ["The moments are spins alone, and a site's is that within a sphere whose radius is about 0.4 of its atom's shortest bond.", "Plain r²SCAN's moments in the antiferromagnetic metals that we tested were about right where the measured ones are large, but 1 to 2 μB too high where those are about 2 μB or less. Plain r²SCAN also gives moments, small or large, to many metals that have no magnetic order.", "r²SCAN's large moments on V made several metals' volumes over 5% too large in our tests."], "caution": "Some of these results are doubtful; see the notes after them.", "structure": {"cell": {"a": 2.726, "c": 3.866}, "sites": [["V", "1a", 0, 0, 0], ["Ga", "1d", 0.5, 0.5, 0.5]], "relaxed_in": "r²SCAN", "starting_structure": "a calculated one from the Alexandria database"}, "values": {"magnetic_order": "antiferromagnetic", "kind_of_order_is_decided_in_this_method": true, "net_moment_μB_per_formula_unit": 0.0, "site_moments_μB": {"V": [1.75, -1.75]}, "list_of_orders": [{"order": "the ground state's order (spins opposed in all of the V–V pairs at 2.73 Å and 1/3 at 3.86 Å)", "energy_meV_per_magnetic_atom": -148}, {"order": "spins opposed in all of the V–V pairs at 2.73 Å and none at 3.86 Å (1.2 μB on V)", "energy_meV_per_magnetic_atom": -35}, {"order": "spins opposed in half of the V–V pairs at 2.73 Å and 2/3 at 3.86 Å (0.8 μB on V)", "energy_meV_per_magnetic_atom": -20}, {"order": "no moments", "energy_meV_per_magnetic_atom": 0}]}, "ground_state": {"method": "r²SCAN", "program": "dft", "energy_above_hull_meV_per_atom": 0}, "notes_on_the_results": {"notes": ["By their coarse meshes of k-points, the list's energies can be several meV off.", "Learned potentials relaxed some other structures of this formula and put them higher, and DFT didn't calculate them, so one may still be lower.", "Spins are opposed in all of the V–V pairs at 2.73 Å and in 1/3 at 3.86 Å. The spins form alternating (111) layers, 1.7 Å apart.", "This is the lowest state found from 13 collinear starts. The list's distances and energies, per V, are from rougher runs with fewer k-points, on one structure close to the final one. With the two compared states relaxed and with the full k-points, this state lies 93 meV per V below the state without moments."]}}